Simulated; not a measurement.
{"material": "amorphous SiO₂/largely crystalline HfO₂ with an oxide layer of 50% Eu and 50% Nb", "family": "dipole layers between amorphous silica and largely crystalline hafnia", "design": {"dopant": "Eu", "codopant": "Nb", "share": 50}, "added_cations_1e14_per_cm2": {"Eu": 3.63, "Nb": 3.63}, "method": "Learned potentials made this structure. NEP89 quenched the two films, and PET-MAD relaxed them, and then, with every mass set to 25 u, melted the middle of the stack at 5000 K, held it at 3200 K for 4.5 ps, cooled it to 1400 K in 9 ps and then to 100 K, and relaxed it. r²SCAN in VASP at 420 eV (PAW, Γ point, dipole correction) then relaxed it for up to 12 steps, towards 0.12 eV/Å. Atoms tagged 0 stayed where the potentials put them, and those tagged 2 moved as one body. A threshold shift is the vacuum step of a blank, which is the same stack with a layer of HfO₂, less this stack's. The learned potential is poor for open 4f shells, so it melted Y in place of Eu, and only the DFT relaxation tells the two apart. There Eu is trivalent, with its 4f electrons held in the core, so their levels are left out of the gap. Our DFT code has no PAW file of Eu, Gd or Yb with 4f in the core, so VASP calculated these cells. The undoped ones are our DFT code's.", "check_against_measurements": "This method missed its check: for six elements, differences between mean shifts were 0.32 V off, where 0.25 was allowed and predicting no change gives 0.44. That supports a large change's direction, and not its size. The other quantities are unchecked. No measured shift was compared for Eu. No measured shift was compared for Nb.", "limits": "There is no silicon channel, gate metal or fixed charge, and the layer was put at the interface by hand. The potentials have no explicit long-range electrostatics. PET-MAD's energies favour large dipoles more than r²SCAN's do, so it probably exaggerates differences between layers. The slab's free faces can set its gap. The melt's height is fixed by an assumed volume for each oxide, which the added thickness mostly repeats.", "note": "This is one small glass. Its step scatters from glass to glass by 0.6 to 1.2 V, depending on the layer, so only the mean of many is a prediction. A state's shares are of its weight inside VASP's PAW spheres, and another division would give other shares.", "zero_of_the_shifts": "The blank only adds HfO₂ to HfO₂, which should shift nothing, yet its vacuum step lies 0.26 ± 0.05 V from that of the stack with no layer, for an unknown cause. So the zero of these shifts is unsure by about that much, and those from the blank were mostly more negative than the measured ones. This layer's mean shift is negative from the blank and positive from the stack with no layer, so the calculation doesn't show which way it moves a threshold.", "threshold_shift_of_all_cells_V": {"mean": -0.213, "standard_error": 0.067, "cells": 127, "mean_from_the_stack_with_no_layer": 0.052}, "r2SCAN": {"vacuum_step_hafnia_less_silica_eV": -1.933, "slab_gap_eV": 1.394, "highest_filled_state_shares": {"O": 0.97, "Si": 0.02, "Hf": 0.0, "Eu": 0.0, "Nb": 0.0}, "lowest_empty_state_shares": {"O": 0.13, "Si": 0.0, "Hf": 0.02, "Eu": 0.03, "Nb": 0.82}, "threshold_shift_V": 0.666, "largest_force_left_eV_per_angstrom": 0.074, "dopants": {"Eu": {"effective_coordination_number": 5.85, "oxygen_bond_angstrom": 2.328, "share_of_its_oxygens_on_Si": 0.39, "share_of_its_oxygens_on_Hf": 0.43}, "Nb": {"effective_coordination_number": 4.41, "oxygen_bond_angstrom": 1.942, "share_of_its_oxygens_on_Si": 0.28, "share_of_its_oxygens_on_Hf": 0.39}}, "Si_O_Si_bridges": 42, "oxygens_on_one_Si": 12, "O_O_bonds": 0}, "structure_from_the_learned_potentials": {"cell_angstrom": [10.5, 10.5, 30.0], "elements": "O O Si O O O O O O Si Si O Si Si Si O O O Si O O O Si O O O Si Si O O Si O O O Si O Si O O Si O O O O O Si O Si O Si Si O O Si Si Si O O O O O Si O O O O Si Si O O O O Hf O O Hf Hf O O Hf O O O Hf O O O O O O O O O Hf O O O Hf Hf O O Hf O Hf O O Hf O Hf O Hf O O O Hf O Hf Hf O O O O O Hf Hf O Hf Hf Hf Hf O O O O O O Hf O O O O Hf O O O O Eu Eu O O Nb O O Nb O O O Eu Nb O O O O O Nb O O Eu", "tags": "011110111000001011111011111000010110111000100010011000110110111011010101211221211111222112112222112221111222212121111222221121121111112211222222111111111111111111111111", "positions_angstrom": [[4.499, 5.243, 8.287], [1.983, 2.553, 9.93], [3.494, 5.989, 14.24], [6.699, 5.593, 18.6], [3.795, 8.933, 12.354], [5.368, 9.921, 8.117], [4.23, 7.408, 14.424], [9.995, 10.43, 10.213], [9.463, 5.485, 11.414], [0.792, 3.009, 8.938], [7.914, 2.068, 6.663], [8.447, 5.785, 8.796], [2.76, 0.124, 5.923], [0.438, 2.083, 6.153], [8.876, 6.492, 10.211], [2.792, 8.955, 5.509], [4.69, 4.724, 11.247], [9.986, 7.689, 10.006], [8.918, 5.021, 12.9], [7.543, 7.194, 10.811], [1.268, 9.038, 11.504], [0.823, 3.657, 5.768], [4.875, 8.624, 13.505], [5.931, 1.345, 10.067], [9.036, 8.827, 12.145], [6.801, 9.764, 11.178], [1.919, 2.089, 11.492], [3.788, 9.513, 8.31], [1.086, 4.467, 8.219], [6.609, 2.054, 5.658], [2.963, 7.455, 6.34], [4.857, 7.261, 10.102], [4.731, 3.863, 6.033], [2.598, 5.445, 15.484], [4.26, 5.889, 9.766], [4.02, 1.155, 5.504], [3.068, 4.834, 11.649], [7.485, 5.682, 13.152], [4.991, 9.925, 14.48], [8.201, 5.135, 7.339], [9.337, 1.757, 5.91], [6.716, 5.608, 6.77], [0.367, 1.779, 11.877], [8.079, 3.522, 7.367], [2.84, 0.066, 7.542], [6.01, 0.874, 8.532], [2.74, 5.919, 12.819], [5.057, 2.26, 6.19], [9.622, 5.495, 6.569], [9.727, 1.452, 10.753], [6.752, 0.848, 11.353], [3.342, 8.028, 7.817], [1.396, 0.926, 5.462], [5.08, 5.308, 6.758], [2.776, 9.68, 11.352], [7.594, 6.471, 17.518], [7.493, 1.018, 7.854], [2.758, 0.761, 11.815], [6.269, 0.447, 16.412], [1.676, 6.366, 6.357], [2.683, 5.479, 10.219], [7.438, 8.428, 11.84], [9.887, 2.711, 9.722], [4.261, 6.503, 5.96], [3.326, 9.67, 9.855], [8.232, 1.46, 11.309], [0.707, 5.04, 6.706], [10.222, 8.991, 10.981], [0.707, 1.94, 7.735], [2.525, 3.41, 12.241], [5.08, 1.998, 7.803], [6.039, 1.499, 12.676], [9.038, 4.807, 22.998], [7.345, 2.909, 18.76], [9.228, 9.324, 17.149], [3.786, 2.22, 24.104], [7.286, 2.221, 24.106], [9.367, 3.088, 16.595], [5.535, 6.169, 24.479], [2.128, 3.85, 19.139], [2.093, 10.447, 20.913], [5.647, 2.314, 20.558], [3.724, 5.178, 18.863], [9.23, 9.183, 19.321], [0.282, 8.944, 22.722], [9.039, 3.365, 24.528], [3.786, 8.943, 22.72], [1.946, 5.172, 20.842], [5.409, 7.558, 20.299], [3.79, 6.221, 22.52], [3.834, 2.742, 18.905], [2.659, 7.743, 20.202], [7.28, 8.942, 22.721], [9.031, 10.056, 23.006], [7.284, 6.223, 22.52], [9.032, 0.921, 24.478], [5.241, 8.902, 17.806], [0.23, 6.441, 20.295], [5.534, 10.059, 23.009], [7.29, 3.693, 22.712], [2.035, 3.362, 24.522], [0.456, 1.194, 20.419], [0.398, 2.639, 18.778], [5.526, 3.84, 19.084], [9.04, 7.658, 20.776], [0.286, 6.223, 22.519], [5.539, 4.809, 22.997], [5.535, 0.924, 24.485], [0.283, 7.466, 24.109], [9.155, 10.426, 20.916], [3.784, 7.467, 24.108], [5.144, 10.212, 20.779], [9.03, 8.611, 24.533], [5.661, 5.028, 20.851], [9.173, 3.797, 18.814], [0.276, 0.048, 18.727], [7.204, 6.62, 20.421], [0.284, 2.22, 24.102], [2.034, 6.167, 24.475], [3.788, 3.691, 22.71], [2.034, 0.92, 24.476], [0.282, 0.972, 22.519], [4.15, 1.885, 15.379], [7.426, 1.35, 20.324], [7.281, 7.467, 24.11], [0.536, 5.164, 18.64], [3.78, 1.322, 20.418], [2.034, 10.054, 23.004], [7.125, 9.273, 17.176], [3.822, 6.238, 20.499], [8.105, 1.006, 14.555], [9.016, 5.161, 20.428], [9.129, 2.419, 20.452], [0.266, 7.862, 18.866], [3.792, 0.972, 22.521], [2.034, 8.61, 24.531], [4.064, 9.018, 19.451], [2.044, 2.507, 20.675], [7.282, 0.973, 22.522], [0.286, 3.692, 22.708], [5.531, 8.614, 24.538], [2.038, 4.806, 22.997], [9.035, 6.169, 24.477], [5.537, 3.367, 24.523], [5.12, 4.008, 16.987], [8.867, 5.521, 17.324], [6.173, 4.061, 12.854], [0.376, 5.352, 16.195], [3.548, 0.303, 18.655], [6.61, 3.031, 14.852], [0.897, 8.78, 17.157], [0.163, 1.999, 14.66], [0.598, 7.45, 15.968], [6.207, 1.239, 14.698], [2.085, 3.362, 16.876], [8.477, 3.403, 12.897], [9.866, 4.854, 14.254], [0.584, 1.573, 16.862], [3.779, 3.652, 15.902], [4.514, 4.665, 14.256], [6.382, 8.198, 13.06], [1.588, 10.305, 16.157], [2.664, 8.518, 17.663], [7.778, 7.725, 18.662], [9.044, 2.714, 14.685], [7.076, 7.375, 16.317], [7.515, 10.376, 18.935], [3.86, 10.172, 16.534]]}, "structure_after_r2SCAN": {"cell_angstrom": [10.5, 10.5, 30.0], "elements": "O O Si O O O O O O Si Si O Si Si Si O O O Si O O O Si O O O Si Si O O Si O O O Si O Si O O Si O O O O O Si O Si O Si Si O O Si Si Si O O O O O Si O O O O Si Si O O O O Hf O O Hf Hf O O Hf O O O Hf O O O O O O O O O Hf O O O Hf Hf O O Hf O Hf O O Hf O Hf O Hf O O O Hf O Hf Hf O O O O O Hf Hf O Hf Hf Hf Hf O O O O O O Hf O O O O Hf O O O O Eu Eu O O Nb O O Nb O O O Eu Nb O O O O O Nb O O Eu", "tags": "011110111000001011111011111000010110111000100010011000110110111011010101211221211111222112112222112221111222212121111222221121121111112211222222111111111111111111111111", "positions_angstrom": [[4.499, 5.243, 8.287], [1.994, 2.562, 9.919], [3.637, 6.082, 14.221], [6.862, 5.797, 18.641], [3.883, 9.033, 12.359], [5.368, 9.921, 8.117], [4.33, 7.519, 14.413], [10.048, 10.468, 10.206], [9.601, 5.568, 11.344], [0.792, 3.009, 8.938], [7.914, 2.068, 6.663], [8.447, 5.785, 8.796], [2.76, 0.124, 5.923], [0.438, 2.083, 6.153], [8.956, 6.546, 10.151], [2.792, 8.955, 5.509], [4.703, 4.77, 11.188], [10.052, 7.756, 9.938], [9.094, 5.114, 12.844], [7.62, 7.234, 10.76], [1.326, 9.079, 11.516], [0.823, 3.657, 5.768], [4.989, 8.711, 13.478], [5.941, 1.354, 10.066], [9.113, 8.838, 12.119], [6.871, 9.795, 11.18], [1.952, 2.134, 11.488], [3.788, 9.513, 8.31], [1.086, 4.467, 8.219], [6.609, 2.054, 5.658], [2.963, 7.455, 6.34], [4.896, 7.299, 10.086], [4.731, 3.863, 6.033], [2.78, 5.555, 15.493], [4.271, 5.942, 9.745], [4.02, 1.155, 5.504], [3.093, 4.897, 11.63], [7.664, 5.774, 13.116], [5.191, 10.008, 14.444], [8.201, 5.135, 7.339], [9.337, 1.757, 5.91], [6.716, 5.608, 6.77], [0.405, 1.806, 11.883], [8.079, 3.522, 7.367], [2.84, 0.066, 7.542], [6.01, 0.874, 8.532], [2.844, 5.978, 12.826], [5.057, 2.26, 6.19], [9.622, 5.495, 6.569], [9.767, 1.48, 10.758], [6.8, 0.877, 11.331], [3.342, 8.028, 7.817], [1.396, 0.926, 5.462], [5.08, 5.308, 6.758], [2.83, 9.734, 11.358], [7.79, 6.639, 17.559], [7.493, 1.018, 7.854], [2.809, 0.818, 11.813], [6.493, 0.548, 16.401], [1.676, 6.366, 6.357], [2.686, 5.568, 10.219], [7.517, 8.447, 11.81], [9.897, 2.743, 9.732], [4.261, 6.503, 5.96], [3.34, 9.703, 9.853], [8.269, 1.5, 11.299], [0.707, 5.04, 6.706], [10.294, 9.026, 10.955], [0.707, 1.94, 7.735], [2.524, 3.482, 12.216], [5.08, 1.998, 7.803], [6.123, 1.553, 12.66], [9.235, 5.061, 23.03], [7.518, 3.088, 18.801], [9.496, 9.525, 17.212], [3.983, 2.475, 24.136], [7.483, 2.476, 24.138], [9.519, 3.231, 16.592], [5.732, 6.424, 24.511], [2.314, 4.069, 19.189], [2.278, 10.714, 20.975], [5.832, 2.525, 20.584], [3.918, 5.378, 18.912], [9.462, 9.382, 19.382], [0.479, 9.198, 22.754], [9.236, 3.619, 24.56], [3.983, 9.197, 22.751], [2.154, 5.43, 20.877], [5.684, 7.763, 20.37], [3.987, 6.476, 22.552], [4.007, 2.953, 18.965], [3.014, 8.029, 20.216], [7.477, 9.196, 22.753], [9.228, 10.31, 23.037], [7.481, 6.477, 22.552], [9.228, 1.176, 24.51], [5.55, 9.051, 17.849], [0.381, 6.601, 20.343], [5.731, 10.314, 23.04], [7.487, 3.947, 22.744], [2.232, 3.617, 24.554], [0.639, 1.425, 20.474], [0.575, 2.838, 18.836], [5.706, 4.036, 19.128], [9.238, 7.853, 20.827], [0.483, 6.478, 22.551], [5.736, 5.064, 23.029], [5.732, 1.179, 24.517], [0.48, 7.72, 24.14], [9.339, 10.634, 20.962], [3.981, 7.722, 24.14], [5.416, 10.462, 20.843], [9.227, 8.865, 24.565], [5.846, 5.241, 20.889], [9.343, 3.96, 18.859], [0.493, 0.23, 18.833], [7.432, 6.808, 20.454], [0.481, 2.474, 24.134], [2.231, 6.422, 24.507], [3.985, 3.946, 22.742], [2.231, 1.175, 24.507], [0.479, 1.227, 22.551], [4.364, 2.015, 15.382], [7.586, 1.526, 20.345], [7.478, 7.721, 24.141], [0.698, 5.336, 18.714], [3.96, 1.536, 20.454], [2.231, 10.309, 23.035], [7.407, 9.44, 17.181], [4.044, 6.461, 20.535], [8.299, 1.086, 14.521], [9.185, 5.342, 20.475], [9.287, 2.608, 20.485], [0.504, 8.047, 18.979], [3.989, 1.227, 22.553], [2.231, 8.864, 24.563], [4.44, 9.224, 19.49], [2.227, 2.743, 20.714], [7.478, 1.227, 22.554], [0.483, 3.947, 22.74], [5.728, 8.868, 24.569], [2.235, 5.061, 23.029], [9.232, 6.424, 24.509], [5.734, 3.621, 24.555], [5.348, 4.151, 17.028], [9.035, 5.645, 17.397], [6.31, 4.159, 12.739], [0.545, 5.395, 16.19], [3.839, 0.484, 18.715], [6.819, 3.167, 14.791], [1.142, 8.873, 17.207], [0.378, 2.146, 14.65], [0.809, 7.536, 16.015], [6.371, 1.353, 14.669], [2.269, 3.53, 16.928], [8.685, 3.494, 12.818], [10.036, 4.978, 14.197], [0.734, 1.685, 16.909], [3.98, 3.796, 15.936], [4.692, 4.79, 14.243], [6.461, 8.201, 13.019], [1.797, 10.409, 16.184], [2.942, 8.635, 17.691], [8.039, 7.888, 18.69], [9.214, 2.824, 14.644], [7.339, 7.559, 16.336], [7.751, 10.55, 18.953], [4.081, 10.288, 16.531]]}, "run_times": ["melt and quench of 2 cells with the learned potential PET-MAD, 64 runs (168 atoms): 2,501 to 6,194 s each on 4 vCPUs (AMD EPYC, Intel Xeon).", "r²SCAN relaxation in VASP, 128 runs (168 atoms): 1,434 to 18,487 s each on 16 vCPUs (AMD EPYC, Intel Xeon).", "HSE06 single point in VASP, 4 runs (168 atoms): 1,682 to 2,807 s each on 16 vCPUs (AMD EPYC, Intel Xeon)."]}